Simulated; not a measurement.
{"formula": "RbAgScCl6", "space_group": "C2", "property": "electric field gradients and quadrupole couplings", "method": {"name": "r²SCAN+rVV10", "program": "dft", "known_error": "In our tests on 74 crystals, none a known magnet or with a U, 83 quadrupole couplings lay typically 10% from the measured ones, but small ones can be far off, and in four salts with nearly degenerate d orbitals Fe's Mössbauer splittings were mostly 1.6 to 3 times too large."}, "notes": ["The gradients are for atoms at rest. Vzz is the tensor's principal value of largest size. A coupling is the size of eQVzz/h, for the isotope's tabulated quadrupole moment Q (Stone, IAEA, INDC(NDS)-0833, 2021). A site's number counts its element's sites in the structure's order.", "The gradients are those of the magnetic state, whose order, uneven filling of the orbitals or slight distortion can give a site a gradient or an asymmetry that the structure's symmetry forbids. Where it makes a site's atoms differ, the largest is given. An NQR line leaves out the hyperfine field of that order, which would split it.", "The remaining notes are on the crystal's structure and ground state.", "Without a U, the gap in r²SCAN+rVV10 of a compound with moments on an open d shell can be several times too narrow.", "r²SCAN+rVV10 can choose the wrong magnetic order, or give one to a crystal that really has none."], "caution": "Some of these results are doubtful; see the notes after them.", "values": {"sites": {"Rb": {"Vzz_1e21_V_per_m2": -2.14, "asymmetry": 0.19, "isotope": "87Rb", "quadrupole_coupling_size_MHz": 6.91, "highest_NQR_line_MHz": 3.47}, "Ag": {"Vzz_1e21_V_per_m2": -9.41, "asymmetry": 0.12}, "Sc": {"Vzz_1e21_V_per_m2": -1.87, "asymmetry": 0.74, "isotope": "45Sc", "quadrupole_coupling_size_MHz": 9.93, "highest_NQR_line_MHz": 2.0}, "Cl1": {"Vzz_1e21_V_per_m2": 11.2, "asymmetry": 0.72, "Vzz_axis": "towards a neighbouring Ag", "isotope": "35Cl", "quadrupole_coupling_size_MHz": 22.2, "highest_NQR_line_MHz": 12.0}, "Cl2": {"Vzz_1e21_V_per_m2": 3.77, "asymmetry": 0.44, "Vzz_axis": "towards a neighbouring Sc", "isotope": "35Cl", "quadrupole_coupling_size_MHz": 7.45, "highest_NQR_line_MHz": 3.84}, "Cl3": {"Vzz_1e21_V_per_m2": 10.7, "asymmetry": 0.93, "Vzz_axis": "towards a neighbouring Ag", "isotope": "35Cl", "quadrupole_coupling_size_MHz": 21.2, "highest_NQR_line_MHz": 12.0}}}, "structure": {"cell": {"a": 6.915, "b": 10.976, "c": 7.073, "beta": 94.21}, "sites": [["Rb", "2a", 0, 0, 0], ["Ag", "2b", 0, 0.3136, 0.5], ["Sc", "2b", 0, 0.6579, 0.5], ["Cl", "4c", 0.1194, 0.4802, 0.7102], ["Cl", "4c", 0.1652, 0.7908, 0.7299], ["Cl", "4c", 0.1967, 0.1575, 0.6803]], "relaxed_in": "r²SCAN+rVV10", "starting_structure": "a calculated one from the Alexandria database"}, "ground_state": {"method": "r²SCAN+rVV10", "program": "dft", "energy_above_hull_meV_per_atom": 62, "magnetic_order": "ferromagnetic", "kind_of_order_is_decided_in_this_method": false}, "notes_on_the_results": {"notes": ["By Löwdin's projections, Cl1's p orbital along the axis of Vzz holds 1.72 electrons, and the two across it 1.89 each on average; Cl2's p orbital along the axis of Vzz holds 1.79 electrons, and the two across it 1.89 each on average; Cl3's p orbital along the axis of Vzz holds 1.73 electrons, and the two across it 1.89 each on average. These counts move charge from anions to cations, so they compare only between sites with like neighbours, and to about 0.03 electron. In our tests an imbalance of under 0.2 electron followed the gradient poorly.", "Where the asymmetry is near 1, Vzz's sign and axis say little.", "The remaining notes are on the crystal's structure and ground state.", "The magnetic order is undecided, since the lowest states are too close to rank with confidence.", "The gap depends on the order: in r²SCAN+rVV10 and on the same k-points, another state, with opposed spins and no net moment, has a gap that is 0.05 eV wider."]}, "run_times": {"this_property": ["r²SCAN+rVV10 single point with electric field gradients (9 atoms, 196 k-points, spin-polarised): 51 s on 16 vCPUs (Intel Xeon).", "r²SCAN+rVV10 single point (9 atoms, 196 k-points, spin-polarised): 58 s on 16 vCPUs (Intel Xeon).", "Together these used 29 vCPU-minutes."]}}